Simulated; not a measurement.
{"formula": "K3P11", "space_group": "Pbcn", "property": "refractive index and optical absorption", "method": {"name": "r²SCAN+rVV10 by independent particles, moved to HSE06's gap, without excitons, local fields, phonons or spin–orbit coupling", "program": "dft", "known_error": "In our tests on 54 crystals with direct gaps over 1.2 eV, it missed the refractive index measured below the gap by 3% on average, while Abbe numbers were about a quarter too high, and absorption near the edge was often only half the measured."}, "notes": ["Local fields, which are strong in a molecule or a molecular ion, would lower the index most along its bonds, and can halve the birefringence.", "The onsets share the error of HSE06's gap. In our tests on 150 semiconductors to which it gave 1 to 4 eV, HSE06 missed the measured gap by 0.3 eV on average, and was up to about 1 eV too narrow in ionic ones.", "The remaining notes are on the crystal's structure and ground state.", "The gap in r²SCAN+rVV10 is typically 20 to 30% too narrow, by our tests."], "values": {"refractive_index_at_long_wavelengths": 2.42, "electronic_permittivity": 5.86, "refractive_index_at_589_nm": 2.6, "refractive_index_at_589_nm_by_polarisation": {"along a": 2.48, "along b": 2.65, "along c": 2.68}, "birefringence_at_long_wavelengths": 0.163, "birefringence_at_589_nm": 0.204, "abbe_number": null, "onset_of_direct_absorption_at_1_per_μm_eV": 2.8, "onset_above_band_gap_eV": 0.21, "onset_of_direct_absorption_at_10_per_μm_eV": 3.36, "direct_absorption_at_589_nm_per_μm": 0, "efficiency_of_an_ideal_solar_cell_0.5_μm_thick_by_direct_absorption_percent": 7.3}, "structure": {"cell": {"a": 10.408, "b": 13.93, "c": 10.249}, "sites": [["K", "4c", 0, 0.2047, 0.25], ["K", "8d", 0.2298, 0.4877, 0.0791], ["P", "4c", 0, 0.9705, 0.25], ["P", "8d", 0.0174, 0.3491, 0.5004], ["P", "8d", 0.0802, 0.1326, 0.8865], ["P", "8d", 0.0822, 0.3783, 0.8187], ["P", "8d", 0.0965, 0.2132, 0.5627], ["P", "8d", 0.1825, 0.2409, 0.7606]], "relaxed_in": "r²SCAN+rVV10", "starting_structure": "a calculated one from the Materials Project"}, "ground_state": {"method": "r²SCAN+rVV10", "program": "dft", "energy_above_hull_meV_per_atom": 0, "magnetic_order": "none"}, "notes_on_the_results": {"notes": ["Every transition is moved up by 0.60 eV, which makes the least direct gap 2.64 eV, as in HSE06. The band gap in HSE06 is 2.59 eV, and without phonons nothing is absorbed between the two.", "The transition across r²SCAN+rVV10's least direct gap, at Γ, is weak: its Kane energy 2|p|²/m is 0.06 eV, as a mean over polarisations (0.00 along a, 0.00 along b and 0.17 along c). That is summed over the 2 transitions within about 0.03 eV of the lowest. The first transition at that point whose mean Kane energy is 1 eV or more lies 1.10 eV higher.", "The polarisations' onsets lie close together: their spread, from where one reaches 1 per μm to where all do, is 0.08 eV.", "Up to 10 eV, the mean ε₂, smoothed by 0.1 eV, has peaks of 10 at 5.0 eV, 10 at 5.6 eV and 7.5 at 8.0 eV.", "The mean index rises by 0.1845 from 656 to 486 nm, for an Abbe number of 8.7, which doesn't count, since the crystal absorbs at or near those wavelengths.", "Sunlight (AM1.5G) offers 5.1 mA/cm² above the band gap of 2.59 eV, of which a film 500 nm thick on a mirror, with no reflection at its front, absorbs 3.5. With only the radiative loss of a perfect absorber with that gap, a film's efficiency would be 7.3%."]}, "run_times": {"this_property": ["HSE06 single point with band energies (56 atoms, 4 k-points, bands at 7 k-points): 58 s on 32 vCPUs (AMD EPYC).", "r²SCAN+rVV10 single point with independent-particle optics (56 atoms, 18 k-points, 429 bands, k·p interpolation between the k-points): 1.7 min on 16 vCPUs (AMD EPYC).", "r²SCAN+rVV10 single point with independent-particle optics (56 atoms, 18 k-points, 1 k-point for the optics, 98 empty bands): 68 s on 16 vCPUs (AMD EPYC).", "Together these used 76 vCPU-minutes."]}}